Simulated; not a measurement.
{"material": "NiSi on CdTe(001)", "family": "semiconductors under one contact", "design": {"semiconductor": "CdTe", "face": "(001)", "contact": "NiSi"}, "name": "NiSi on CdTe(001)", "semiconductor": "CdTe", "semiconductor_face": "(001)", "contact": "NiSi", "contact_structure": "MnP type", "contact_space_group": "Pnma", "spin": "none, so any magnetic order is left out", "terminating_element": null, "segregated_element": null, "method": "Periodic cells of alternating semiconductor and contact, each with two interfaces and its own orientation of the contact, which takes the strain. The learned potential PET-MAD chose each cell's endings and arrangement. Our DFT code then relaxed all but the semiconductor's middle in r²SCAN (PAW, 480 eV). A barrier joins r²SCAN's Fermi level to the bulk's HSE06 band edges through the electrostatic potential in that middle, with spin–orbit coupling in the valence edge. It and the interface energy are means of the cell's two interfaces. The interface energy is against the bulk semiconductor and the strained contact, whose strain energy is the learned potential's, at the chemical potentials given, which are in the middle of any range that is left free, and against the pure element for any added atoms. That with no reservoir has each cell at the potentials that favour it least, of those that the two crystals allow. A relaxation has settled once its forces are under 0.12 eV/Å and the next step promises under 0.03 eV, or once they are under 0.35 eV/Å and two steps have gained under 0.03 eV.", "check_against_measurements": {"summary": "The calculated electron barriers were compared with 84 published values, for cleanly laid metals and a few silicides on 16 semiconductors, and their difference between two semiconductors under one contact was 0.42 eV off (root mean square), or 0.38 eV without two partly finished cases. Diamond, SiC, GaN and ZnO were then set aside, as their barriers had been 0.6 to 1.2 eV off in separate checks of changing the contact, and on the other eleven it was 0.30 eV off, against 0.58 eV for predicting none, with barriers that were 0.16 eV too low on average, and nearly 0.4 eV on ZnS, ZnTe and CdTe. The difference between two contacts on one III–V crystal was worse than predicting none, and so was that between two nitrides or other such compounds on Si or Ge. On Ge, counting a later comparison, six of the seven contacts that were calculated under 0.35 eV measure 0.49 to 0.60. The ordered alloys, InAs, GaSb, AlSb, AlP, BP, BAs, BeTe, CdSe, the polar faces of CdS, compound contacts on any of these but Si and Ge, hole barriers, interface energies and the effect of changing the face are unchecked.", "properties": {"electron barrier": {"bar": "missed, with an error in a change of 0.42 eV, against a bar of 0.40 and 1.50 for predicting no change, once two partly finished cases are counted", "least_change_taken_as_resolved": "0.45 eV"}}, "failed": {"a barrier's change between two contacts on one III–V crystal": "an error in a change of 0.22 eV, against a bar of 0.40 and 0.17 for predicting no change", "a barrier's change between two nitrides or other such compounds on Si or Ge": "an error in a change of 0.36 eV, against a bar of 0.40 and 0.26 for predicting no change"}}, "notes": ["every interface is clean and at 0 K; the search lets the outer 3 to 4 Å of each crystal mix, which for a reactive metal can take up most or all of the contact, as that may be only 11 Å thick", "the search is short and can miss the lowest arrangement, and the barriers have no image lowering or band bending", "the k-mesh is shifted to leave out the zone's centre, so states at a band's very edge aren't sampled; a negative barrier means that the Fermi level lies in the band, and its size is rough", "VASP supplied the band edges' small steps from the k-mesh to the true extrema, and the spin–orbit shift"], "caution": "Some of these results are doubtful; see the notes after them.", "electron_barrier_eV": 0.51, "hole_barrier_eV": 0.73, "hse06_band_gap_eV": 1.24, "interface_energy_J_per_m2": 1.38, "interface_energy_with_no_reservoir_J_per_m2": 2.01, "values_are": "means over the cells", "cells_without_a_result": 0, "barrier_standard_error_eV": 0.1, "barrier_standard_error_is": "from these cells' scatter", "chemical_potentials_against_the_elements_eV": {"Cd": -0.57, "Te": -0.57, "Ni": -0.48, "Si": -0.48}, "cells": [{"contact_face": "(001)", "contact_strains_percent": [3.3, 1.6], "area_angstrom2": 107.6, "formula": "Cd36Ni60Si48Te41", "electron_barrier_eV": 0.61, "hole_barrier_eV": 0.64, "interface_energy_J_per_m2": 1.35, "rough_electron_barriers_at_the_semiconductors_upper_and_lower_faces_from_the_field_in_its_middle_eV": [0.67, 0.54], "k_mesh": [4, 4, 1], "largest_force_eV_per_angstrom": 0.054, "relaxation_settled": true, "thickest_mixed_layer_angstrom": 0.0, "contact_atoms": 108, "contact_atoms_over_3.6_angstrom_from_the_semiconductors": 70, "structure_from_the_learned_potential": {"lattice_angstrom": [[4.639, 9.278, 0.0], [-9.278, 4.639, 0.0], [-4.227, -0.46, 36.654]], "species": ["Ni", "Ni", "Ni", "Ni", "Ni", "Ni", "Si", "Si", "Si", "Si", "Si", "Si", "Si", "Si", "Si", "Si", "Si", "Si", "Ni", "Ni", "Ni", "Ni", "Ni", "Ni", "Ni", "Ni", "Ni", "Ni", "Ni", "Ni", "Te", "Te", "Te", "Te", "Cd", "Te", "Te", "Cd", "Cd", "Cd", "Cd", "Te", "Te", "Te", "Te", "Te", "Cd", "Cd", "Cd", "Cd", "Cd", "Te", "Te", "Te", "Te", "Te", "Cd", "Cd", "Cd", "Cd", "Cd", "Te", "Te", "Te", "Te", "Te", "Cd", "Cd", "Cd", "Cd", "Cd", "Te", "Te", "Te", "Te", "Te", "Cd", "Cd", "Cd", "Cd", "Cd", "Te", "Te", "Te", "Te", "Te", "Cd", "Cd", "Cd", "Cd", "Cd", "Te", "Te", "Te", "Te", "Te", "Cd", "Cd", "Cd", "Te", "Te", "Cd", "Cd", "Cd", "Te", "Te", "Te", "Ni", "Ni", "Ni", "Ni", "Ni", "Ni", "Ni", "Ni", "Ni", "Ni", "Ni", "Ni", "Si", "Si", "Si", "Si", "Si", "Si", "Si", "Si", "Si", "Si", "Si", "Si", "Ni", "Ni", "Ni", "Ni", "Ni", "Ni", "Ni", "Ni", "Ni", "Ni", "Ni", "Ni", "Si", "Si", "Si", "Si", "Si", "Si", "Si", "Si", "Si", "Si", "Si", "Si", "Ni", "Ni", "Ni", "Ni", "Ni", "Ni", "Ni", "Ni", "Ni", "Ni", "Ni", "Ni", "Si", "Si", "Si", "Si", "Si", "Si", "Si", "Si", "Si", "Si", "Si", "Si", "Ni", "Ni", "Ni", "Ni", "Ni", "Ni"], "cartesian_positions_angstrom": [[-4.06, 6.154, -15.385], [-2.532, 9.204, -15.368], [-0.931, 0.698, -15.396], [-5.593, 3.023, -15.383], [0.562, 3.832, -15.346], [2.112, 6.929, -15.323], [-1.882, 6.97, -14.83], [-8.038, 6.182, -14.819], [-3.402, 3.848, -14.826], [-6.529, 9.3, -14.784], [-0.304, 10.058, -14.805], [-4.941, 12.369, -14.78], [-2.498, 1.456, -14.017], [-7.081, 3.772, -13.901], [-4.008, 9.957, -13.798], [-5.559, 6.892, -13.813], [-0.95, 4.551, -13.767], [0.616, 7.683, -13.77], [-4.909, 4.649, -13.368], [-1.82, 10.824, -13.336], [-0.323, 2.289, -13.325], [2.786, 8.562, -13.307], [-3.418, 7.675, -13.279], [1.227, 5.417, -13.219], [-7.194, 5.711, -12.775], [-1.107, 6.599, -12.733], [-4.048, 11.976, -12.731], [-2.618, 3.293, -12.736], [-5.703, 8.894, -12.687], [0.562, 9.764, -12.673], [-1.704, 8.92, -11.616], [3.061, 6.558, -11.615], [1.452, 3.236, -11.639], [-3.124, 5.498, -11.58], [-4.844, 2.79, -11.297], [-1.907, 1.062, -11.315], [-7.396, 4.004, -10.958], [0.053, 5.606, -10.615], [-4.688, 8.934, -10.146], [0.338, 9.313, -9.504], [0.028, 0.032, -8.9], [-4.586, 2.525, -8.311], [-4.677, 6.782, -8.36], [0.044, 6.904, -8.139], [-4.611, 11.299, -8.112], [0.006, 2.628, -8.126], [2.39, 6.93, -6.483], [-2.302, 2.33, -6.562], [-2.5, 6.972, -6.599], [-2.225, 11.59, -6.569], [-6.875, 6.984, -6.6], [2.32, 9.278, -4.92], [-2.32, 4.639, -4.92], [-2.32, 9.278, -4.92], [-6.959, 4.639, -4.92], [-6.959, 9.278, -4.92], [-4.639, 9.278, -3.28], [0.0, 0.0, -3.28], [0.0, 4.639, -3.28], [0.0, 9.278, -3.28], [-4.639, 4.639, -3.28], [-4.639, 11.598, -1.64], [0.0, 2.32, -1.64], [0.0, 6.959, -1.64], [0.0, 11.598, -1.64], [-4.639, 6.959, -1.64], [-2.32, 6.959, 0.0], [-2.32, 11.598, 0.0], [-6.959, 6.959, 0.0], [2.32, 6.959, 0.0], [-2.32, 2.32, 0.0], [-2.32, 9.278, 1.64], [-6.959, 4.639, 1.64], [-6.959, 9.278, 1.64], [2.32, 9.278, 1.64], [-2.32, 4.639, 1.64], [0.0, 4.639, 3.28], [0.0, 9.278, 3.28], [-4.639, 4.639, 3.28], [-4.639, 9.278, 3.28], [0.0, 0.0, 3.28], [0.0, 6.959, 4.92], [0.0, 11.598, 4.92], [-4.639, 6.959, 4.92], [-4.639, 11.598, 4.92], [0.0, 2.32, 4.92], [-6.966, 6.923, 6.514], [2.307, 6.923, 6.625], [-2.308, 2.35, 6.555], [-2.256, 6.909, 6.608], [-2.31, 11.674, 6.546], [-2.825, 4.617, 8.118], [-6.652, 4.69, 8.179], [1.996, 9.302, 8.214], [-2.064, 9.352, 8.216], [2.06, 4.533, 8.313], [0.006, 0.026, 8.69], [-4.621, 8.834, 9.084], [-1.609, 4.415, 10.556], [-0.116, 7.13, 10.598], [-4.44, 11.553, 10.665], [-1.816, 10.224, 11.185], [1.369, 4.729, 11.344], [2.314, 8.324, 11.356], [-0.403, 1.733, 11.401], [-5.196, 3.967, 11.485], [-3.768, 7.316, 11.572], [-5.87, 10.475, 12.549], [-1.449, 7.983, 12.568], [-4.502, 13.339, 12.596], [-3.091, 4.958, 12.644], [0.166, 11.167, 12.671], [-7.598, 7.154, 12.642], [-0.713, 3.743, 13.103], [0.776, 6.877, 13.127], [-5.34, 6.078, 13.214], [2.461, 10.107, 13.228], [-2.178, 12.262, 13.236], [-3.706, 9.237, 13.23], [-5.926, 8.405, 13.573], [0.282, 9.143, 13.626], [-1.334, 5.957, 13.69], [-7.473, 5.169, 13.712], [-2.832, 2.998, 13.738], [-4.325, 11.465, 13.807], [2.396, 6.134, 14.564], [3.966, 9.217, 14.684], [0.846, 3.04, 14.658], [-2.186, 8.431, 14.679], [-0.672, 11.512, 14.737], [-3.804, 5.365, 14.762], [1.75, 8.376, 15.195], [0.208, 5.261, 15.178], [-4.464, 7.616, 15.222], [-2.841, 10.673, 15.249], [-1.319, 2.217, 15.258], [-5.965, 4.529, 15.282], [-5.231, 11.847, 15.911], [-0.543, 9.519, 15.906], [-6.753, 8.793, 15.831], [-2.109, 6.454, 15.898], [-8.288, 5.69, 15.89], [-3.658, 3.36, 15.924], [-2.991, 12.679, 16.414], [1.669, 10.356, 16.406], [-4.535, 9.583, 16.406], [0.118, 7.25, 16.391], [-6.074, 6.521, 16.422], [-1.433, 4.192, 16.425], [2.525, 7.986, 17.402], [-2.075, 10.29, 17.42], [1.005, 4.886, 17.365], [-3.647, 7.214, 17.392], [-0.535, 1.81, 17.415], [-5.183, 4.125, 17.441], [-4.512, 13.45, 17.917], [0.145, 11.127, 17.922], [-6.065, 10.34, 17.913], [-1.412, 8.004, 17.915], [-7.595, 7.271, 17.916], [-2.956, 4.954, 17.94], [-2.188, 12.281, 18.601], [2.458, 9.969, 18.593], [-3.735, 9.18, 18.587], [0.9, 6.848, 18.585], [-5.273, 6.111, 18.615], [-0.632, 3.798, 18.601], [-4.436, 11.467, 19.079], [0.233, 9.13, 19.079], [-5.952, 8.372, 19.121], [-1.32, 6.051, 19.146], [-7.498, 5.279, 19.108], [-2.861, 2.97, 19.126], [3.979, 9.211, 20.108], [-0.65, 11.525, 20.1], [2.424, 6.093, 20.105], [-2.205, 8.416, 20.092], [0.882, 3.025, 20.1], [-3.752, 5.351, 20.133], [1.756, 8.365, 20.593], [-2.895, 10.686, 20.546], [0.2, 5.284, 20.651], [-4.433, 7.615, 20.651], [-1.338, 2.214, 20.636], [-5.981, 4.512, 20.65]]}, "structure_relaxed_in_r2scan": {"lattice_angstrom": [[4.639, 9.278, 0.0], [-9.278, 4.639, 0.0], [-4.239, -0.45, 36.704]], "species": ["Ni", "Ni", "Ni", "Ni", "Ni", "Ni", "Si", "Si", "Si", "Si", "Si", "Si", "Si", "Si", "Si", "Si", "Si", "Si", "Ni", "Ni", "Ni", "Ni", "Ni", "Ni", "Ni", "Ni", "Ni", "Ni", "Ni", "Ni", "Te", "Te", "Te", "Te", "Cd", "Te", "Te", "Cd", "Cd", "Cd", "Cd", "Te", "Te", "Te", "Te", "Te", "Cd", "Cd", "Cd", "Cd", "Cd", "Te", "Te", "Te", "Te", "Te", "Cd", "Cd", "Cd", "Cd", "Cd", "Te", "Te", "Te", "Te", "Te", "Cd", "Cd", "Cd", "Cd", "Cd", "Te", "Te", "Te", "Te", "Te", "Cd", "Cd", "Cd", "Cd", "Cd", "Te", "Te", "Te", "Te", "Te", "Cd", "Cd", "Cd", "Cd", "Cd", "Te", "Te", "Te", "Te", "Te", "Cd", "Cd", "Cd", "Te", "Te", "Cd", "Cd", "Cd", "Te", "Te", "Te", "Ni", "Ni", "Ni", "Ni", "Ni", "Ni", "Ni", "Ni", "Ni", "Ni", "Ni", "Ni", "Si", "Si", "Si", "Si", "Si", "Si", "Si", "Si", "Si", "Si", "Si", "Si", "Ni", "Ni", "Ni", "Ni", "Ni", "Ni", "Ni", "Ni", "Ni", "Ni", "Ni", "Ni", "Si", "Si", "Si", "Si", "Si", "Si", "Si", "Si", "Si", "Si", "Si", "Si", "Ni", "Ni", "Ni", "Ni", "Ni", "Ni", "Ni", "Ni", "Ni", "Ni", "Ni", "Ni", "Si", "Si", "Si", "Si", "Si", "Si", "Si", "Si", "Si", "Si", "Si", "Si", "Ni", "Ni", "Ni", "Ni", "Ni", "Ni"], "cartesian_positions_angstrom": [[-4.059, 6.158, -15.415], [-2.538, 9.192, -15.394], [-0.934, 0.694, -15.4], [-5.589, 3.011, -15.402], [0.57, 3.832, -15.359], [2.114, 6.916, -15.34], [-1.854, 6.953, -14.856], [-8.028, 6.168, -14.819], [-3.383, 3.833, -14.837], [-6.493, 9.286, -14.792], [-0.287, 10.044, -14.812], [-4.926, 12.372, -14.775], [-2.509, 1.467, -14.026], [-7.066, 3.767, -13.904], [-3.995, 9.972, -13.814], [-5.553, 6.89, -13.822], [-0.939, 4.541, -13.779], [0.629, 7.678, -13.781], [-4.904, 4.643, -13.416], [-1.813, 10.817, -13.372], [-0.339, 2.27, -13.356], [2.792, 8.59, -13.329], [-3.394, 7.678, -13.333], [1.26, 5.409, -13.27], [-7.198, 5.71, -12.773], [-1.103, 6.592, -12.751], [-4.048, 11.996, -12.722], [-2.625, 3.291, -12.725], [-5.681, 8.903, -12.676], [0.563, 9.756, -12.665], [-1.714, 8.937, -11.631], [3.038, 6.586, -11.648], [1.43, 3.251, -11.666], [-3.187, 5.548, -11.644], [-4.889, 2.789, -11.376], [-1.925, 1.121, -11.339], [-7.427, 4.03, -10.918], [0.095, 5.72, -10.652], [-4.696, 8.89, -10.155], [0.321, 9.345, -9.479], [0.098, -0.001, -8.762], [-4.585, 2.558, -8.298], [-4.7, 6.752, -8.343], [0.027, 6.923, -8.132], [-4.628, 11.244, -8.091], [-0.013, 2.62, -8.127], [2.371, 6.938, -6.481], [-2.31, 2.328, -6.551], [-2.526, 6.976, -6.59], [-2.223, 11.584, -6.569], [-6.897, 6.988, -6.59], [2.32, 9.278, -4.92], [-2.32, 4.639, -4.92], [-2.32, 9.278, -4.92], [-6.959, 4.639, -4.92], [-6.959, 9.278, -4.92], [-4.639, 9.278, -3.28], [0.0, 0.0, -3.28], [0.0, 4.639, -3.28], [0.0, 9.278, -3.28], [-4.639, 4.639, -3.28], [-4.639, 11.598, -1.64], [0.0, 2.32, -1.64], [0.0, 6.959, -1.64], [0.0, 11.598, -1.64], [-4.639, 6.959, -1.64], [-2.32, 6.959, 0.0], [-2.32, 11.598, 0.0], [-6.959, 6.959, 0.0], [2.32, 6.959, 0.0], [-2.32, 2.32, 0.0], [-2.32, 9.278, 1.64], [-6.959, 4.639, 1.64], [-6.959, 9.278, 1.64], [2.32, 9.278, 1.64], [-2.32, 4.639, 1.64], [0.0, 4.639, 3.28], [0.0, 9.278, 3.28], [-4.639, 4.639, 3.28], [-4.639, 9.278, 3.28], [0.0, 0.0, 3.28], [0.0, 6.959, 4.92], [0.0, 11.598, 4.92], [-4.639, 6.959, 4.92], [-4.639, 11.598, 4.92], [0.0, 2.32, 4.92], [-6.967, 6.915, 6.506], [2.305, 6.926, 6.62], [-2.306, 2.348, 6.556], [-2.267, 6.904, 6.591], [-2.317, 11.686, 6.54], [-2.804, 4.618, 8.112], [-6.647, 4.69, 8.171], [2.007, 9.306, 8.211], [-2.078, 9.345, 8.185], [2.029, 4.531, 8.278], [0.017, 0.022, 8.681], [-4.648, 8.881, 9.04], [-1.621, 4.447, 10.571], [-0.096, 7.121, 10.63], [-4.436, 11.545, 10.675], [-1.813, 10.181, 11.15], [1.382, 4.71, 11.36], [2.319, 8.367, 11.351], [-0.434, 1.739, 11.425], [-5.231, 4.014, 11.545], [-3.76, 7.3, 11.578], [-5.872, 10.461, 12.553], [-1.447, 7.991, 12.576], [-4.47, 13.363, 12.572], [-3.088, 4.963, 12.651], [0.13, 11.162, 12.654], [-7.586, 7.127, 12.62], [-0.745, 3.708, 13.139], [0.786, 6.922, 13.145], [-5.319, 6.078, 13.25], [2.455, 10.111, 13.241], [-2.195, 12.251, 13.26], [-3.686, 9.241, 13.211], [-5.931, 8.395, 13.553], [0.278, 9.162, 13.625], [-1.324, 5.956, 13.672], [-7.475, 5.185, 13.729], [-2.867, 2.993, 13.745], [-4.341, 11.47, 13.795], [2.406, 6.136, 14.554], [3.975, 9.215, 14.65], [0.849, 3.005, 14.625], [-2.18, 8.421, 14.67], [-0.658, 11.506, 14.727], [-3.789, 5.352, 14.761], [1.75, 8.386, 15.191], [0.212, 5.252, 15.169], [-4.472, 7.626, 15.221], [-2.845, 10.672, 15.245], [-1.338, 2.212, 15.272], [-5.976, 4.522, 15.296], [-5.223, 11.857, 15.915], [-0.54, 9.512, 15.896], [-6.761, 8.78, 15.815], [-2.107, 6.449, 15.903], [-8.302, 5.679, 15.905], [-3.671, 3.362, 15.942], [-2.991, 12.673, 16.429], [1.656, 10.361, 16.416], [-4.54, 9.583, 16.408], [0.122, 7.246, 16.389], [-6.073, 6.514, 16.422], [-1.429, 4.184, 16.437], [2.53, 7.984, 17.388], [-2.068, 10.285, 17.406], [1.006, 4.878, 17.352], [-3.641, 7.213, 17.392], [-0.547, 1.812, 17.416], [-5.184, 4.114, 17.454], [-4.508, 13.444, 17.952], [0.144, 11.112, 17.959], [-6.06, 10.342, 17.937], [-1.4, 8.005, 17.936], [-7.599, 7.268, 17.92], [-2.956, 4.953, 17.959], [-2.187, 12.265, 18.612], [2.454, 9.958, 18.606], [-3.728, 9.185, 18.588], [0.907, 6.844, 18.577], [-5.278, 6.109, 18.626], [-0.637, 3.804, 18.622], [-4.432, 11.465, 19.118], [0.233, 9.121, 19.134], [-5.953, 8.368, 19.142], [-1.322, 6.055, 19.173], [-7.497, 5.277, 19.132], [-2.863, 2.968, 19.152], [3.977, 9.21, 20.134], [-0.646, 11.527, 20.126], [2.419, 6.09, 20.125], [-2.202, 8.412, 20.103], [0.882, 3.026, 20.105], [-3.753, 5.352, 20.144], [1.758, 8.359, 20.634], [-2.897, 10.683, 20.585], [0.195, 5.298, 20.688], [-4.432, 7.624, 20.679], [-1.346, 2.222, 20.678], [-5.987, 4.515, 20.677]]}}, {"contact_face": "(100)", "contact_strains_percent": [-1.8, -2.0], "area_angstrom2": 107.6, "formula": "Cd35Ni84Si72Te40", "electron_barrier_eV": 0.32, "hole_barrier_eV": 0.92, "interface_energy_J_per_m2": 1.48, "k_mesh": [4, 2, 1], "largest_force_eV_per_angstrom": 0.113, "relaxation_settled": true, "thickest_mixed_layer_angstrom": 0.0, "contact_atoms": 156, "contact_atoms_over_3.6_angstrom_from_the_semiconductors": 114, "structure_from_the_learned_potential": {"lattice_angstrom": [[4.639, 4.639, 0.0], [-13.917, 9.278, 0.0], [-1.306, 3.562, 41.619]], "species": ["Ni", "Ni", "Ni", "Ni", "Ni", "Ni", "Ni", "Ni", "Ni", "Ni", "Ni", "Ni", "Si", "Si", "Si", "Si", "Si", "Si", "Si", "Si", "Si", "Si", "Si", "Si", "Ni", "Ni", "Ni", "Ni", "Ni", "Ni", "Ni", "Ni", "Ni", "Ni", "Ni", "Ni", "Te", "Te", "Te", "Te", "Cd", "Te", "Cd", "Cd", "Cd", "Cd", "Te", "Te", "Te", "Te", "Te", "Cd", "Cd", "Cd", "Cd", "Cd", "Te", "Te", "Te", "Te", "Te", "Cd", "Cd", "Cd", "Cd", "Cd", "Te", "Te", "Te", "Te", "Te", "Cd", "Cd", "Cd", "Cd", "Cd", "Te", "Te", "Te", "Te", "Te", "Cd", "Cd", "Cd", "Cd", "Cd", "Te", "Te", "Te", "Te", "Te", "Cd", "Cd", "Cd", "Cd", "Cd", "Te", "Te", "Te", "Te", "Te", "Cd", "Cd", "Cd", "Cd", "Te", "Cd", "Te", "Te", "Te", "Te", "Ni", "Ni", "Ni", "Ni", "Ni", "Ni", "Ni", "Ni", "Ni", "Ni", "Ni", "Ni", "Si", "Si", "Si", "Si", "Si", "Si", "Si", "Si", "Si", "Si", "Si", "Si", "Ni", "Ni", "Ni", "Ni", "Ni", "Ni", "Ni", "Ni", "Ni", "Ni", "Ni", "Ni", "Si", "Si", "Si", "Si", "Si", "Si", "Si", "Si", "Si", "Si", "Si", "Si", "Ni", "Ni", "Ni", "Ni", "Ni", "Ni", "Ni", "Ni", "Ni", "Ni", "Ni", "Ni", "Si", "Si", "Si", "Si", "Si", "Si", "Si", "Si", "Si", "Si", "Si", "Si", "Ni", "Ni", "Ni", "Ni", "Ni", "Ni", "Ni", "Ni", "Ni", "Ni", "Ni", "Ni", "Si", "Si", "Si", "Si", "Si", "Si", "Si", "Si", "Si", "Si", "Si", "Si", "Ni", "Ni", "Ni", "Ni", "Ni", "Ni", "Ni", "Ni", "Ni", "Ni", "Ni", "Ni", "Si", "Si", "Si", "Si", "Si", "Si", "Si", "Si", "Si", "Si", "Si", "Si"], "cartesian_positions_angstrom": [[-8.762, 9.591, -15.682], [-2.624, 8.022, -15.633], [-4.893, 5.706, -15.626], [1.303, 4.161, -15.623], [-1.078, 1.84, -15.61], [-6.475, 11.835, -15.623], [-12.36, 10.806, -15.578], [-8.493, 6.975, -15.586], [-10.024, 13.167, -15.561], [-6.2, 9.27, -15.561], [-2.306, 5.421, -15.502], [-4.635, 3.122, -15.5], [-10.792, 9.247, -14.718], [-6.955, 5.434, -14.708], [-4.665, 7.742, -14.615], [1.517, 6.206, -14.599], [-0.742, 3.882, -14.595], [-8.508, 11.599, -14.608], [2.372, 3.086, -13.9], [-5.38, 10.799, -13.91], [-7.819, 8.57, -13.901], [-0.029, 0.828, -13.883], [-1.627, 7.064, -13.834], [-3.87, 4.711, -13.787], [-3.142, 8.596, -13.146], [-5.462, 6.187, -13.136], [-11.887, 10.33, -13.148], [0.835, 4.594, -13.095], [-9.356, 10.034, -13.097], [-8.002, 6.54, -13.077], [-11.501, 7.73, -13.066], [-1.535, 2.322, -13.042], [-5.797, 8.782, -13.009], [-1.746, 5.033, -12.986], [-9.519, 12.695, -12.993], [0.413, 7.244, -12.973], [2.861, 4.844, -11.585], [-7.303, 10.25, -11.604], [-6.879, 5.306, -11.192], [-2.759, 3.694, -11.165], [-4.502, 7.703, -11.032], [-11.444, 9.279, -11.032], [-0.268, 5.66, -10.887], [-9.065, 9.26, -9.417], [0.139, 0.049, -9.336], [-4.79, 4.59, -9.174], [-0.068, 6.654, -8.203], [-4.628, 7.17, -8.219], [-9.222, 6.717, -8.344], [-0.015, 2.61, -8.325], [-9.254, 11.603, -7.911], [-6.716, 11.614, -6.541], [-2.346, 6.951, -6.514], [-7.086, 6.987, -6.572], [2.126, 2.316, -6.532], [-2.196, 2.286, -6.593], [-11.598, 9.278, -4.92], [-2.32, 9.278, -4.92], [-6.959, 9.278, -4.92], [2.32, 4.639, -4.92], [-2.32, 4.639, -4.92], [-4.639, 9.278, -3.28], [0.0, 4.639, -3.28], [-4.639, 4.639, -3.28], [-9.278, 9.278, -3.28], [0.0, 0.0, -3.28], [-9.278, 6.959, -1.64], [0.0, 6.959, -1.64], [-4.639, 6.959, -1.64], [-9.278, 11.598, -1.64], [0.0, 2.32, -1.64], [-2.32, 6.959, 0.0], [2.32, 2.32, 0.0], [-2.32, 2.32, 0.0], [-6.959, 6.959, 0.0], [-6.959, 11.598, 0.0], [-2.32, 9.278, 1.64], [2.32, 4.639, 1.64], [-2.32, 4.639, 1.64], [-6.959, 9.278, 1.64], [-11.598, 9.278, 1.64], [0.0, 4.639, 3.28], [-9.278, 9.278, 3.28], [0.0, 0.0, 3.28], [-4.639, 4.639, 3.28], [-4.639, 9.278, 3.28], [0.0, 6.959, 4.92], [-9.278, 11.598, 4.92], [0.0, 2.32, 4.92], [-4.639, 6.959, 4.92], [-9.278, 6.959, 4.92], [2.318, 2.115, 6.532], [-6.964, 6.915, 6.516], [-6.991, 11.71, 6.598], [-2.3, 2.545, 6.539], [-2.291, 6.829, 6.57], [2.321, 4.652, 7.912], [-11.316, 9.256, 8.33], [-2.572, 4.685, 8.333], [-7.278, 9.195, 8.203], [-6.76, 4.641, 8.227], [-4.704, 9.105, 9.174], [-13.874, 9.417, 9.347], [-0.03, 4.85, 9.401], [-8.289, 8.991, 10.885], [-0.018, 2.478, 11.036], [-6.287, 4.786, 11.061], [-3.989, 6.993, 11.176], [-5.618, 11.136, 11.161], [-9.108, 12.122, 11.584], [0.934, 6.604, 11.599], [-6.693, 9.666, 12.976], [3.376, 4.366, 12.998], [-8.925, 7.506, 12.99], [-5.163, 3.481, 13.012], [-6.988, 12.361, 13.037], [-1.58, 2.39, 13.063], [-2.778, 5.876, 13.085], [0.706, 4.539, 13.093], [-9.355, 10.086, 13.092], [-3.144, 8.407, 13.137], [1.023, 2.005, 13.152], [-5.346, 6.151, 13.147], [-4.592, 10.024, 13.795], [-6.898, 7.636, 13.849], [-0.747, 6.092, 13.899], [-13.126, 9.224, 13.883], [-3.145, 3.866, 13.921], [-10.861, 11.62, 13.908], [-6.216, 4.603, 14.602], [2.282, 5.387, 14.606], [-10.072, 8.516, 14.598], [-7.743, 10.772, 14.595], [-0.066, 3.101, 14.72], [-3.876, 6.933, 14.727], [-6.187, 9.26, 15.504], [-8.535, 6.947, 15.507], [-0.044, 7.696, 15.561], [3.852, 3.868, 15.561], [-2.336, 5.399, 15.588], [1.494, 1.532, 15.578], [-2.114, 2.776, 15.63], [-12.115, 8.177, 15.61], [-9.787, 10.556, 15.627], [-3.601, 9.0, 15.63], [-5.933, 6.629, 15.639], [0.274, 5.133, 15.678], [1.803, 3.589, 16.537], [-2.08, 7.464, 16.544], [-5.932, 11.307, 16.489], [-0.557, 1.269, 16.536], [-4.398, 5.1, 16.537], [-8.252, 8.996, 16.486], [-1.312, 4.348, 17.281], [-5.177, 8.227, 17.245], [-9.035, 12.094, 17.267], [0.996, 6.688, 17.301], [-7.51, 5.916, 17.255], [-11.356, 9.761, 17.247], [1.025, 2.02, 18.165], [-2.845, 5.89, 18.178], [-6.705, 9.754, 18.144], [3.35, 4.344, 18.177], [-5.166, 3.572, 18.186], [-9.023, 7.442, 18.145], [0.741, 4.626, 18.253], [-3.129, 8.5, 18.243], [-6.975, 12.35, 18.217], [-1.584, 2.307, 18.251], [-5.448, 6.174, 18.231], [-9.303, 10.033, 18.216], [-10.834, 11.56, 19.124], [-0.795, 6.157, 19.149], [-4.659, 10.03, 19.127], [-13.146, 9.241, 19.127], [-3.111, 3.842, 19.15], [-6.972, 7.706, 19.123], [-0.015, 3.061, 19.881], [-3.889, 6.934, 19.882], [-7.74, 10.786, 19.864], [2.301, 5.384, 19.886], [-6.207, 4.618, 19.888], [-10.057, 8.469, 19.868], [1.518, 1.529, 20.764], [-2.359, 5.405, 20.786], [-6.213, 9.256, 20.774], [3.834, 3.848, 20.766], [-0.038, 7.723, 20.788], [-8.528, 6.941, 20.775], [0.247, 5.114, 20.856], [-3.62, 8.986, 20.847], [-12.111, 8.198, 20.835], [-2.069, 2.798, 20.856], [-5.938, 6.667, 20.848], [-9.794, 10.52, 20.834], [1.779, 3.584, 21.74], [-2.092, 7.46, 21.754], [-5.942, 11.309, 21.734], [-0.538, 1.264, 21.735], [-4.412, 5.139, 21.759], [-8.266, 8.991, 21.741], [-1.322, 4.373, 22.5], [-5.172, 8.22, 22.501], [-9.045, 12.084, 22.476], [0.999, 6.682, 22.5], [-7.496, 5.905, 22.502], [-11.358, 9.767, 22.476], [1.025, 2.016, 23.37], [-2.85, 5.904, 23.406], [-6.699, 9.748, 23.38], [3.343, 4.341, 23.368], [-5.167, 3.574, 23.406], [-9.027, 7.43, 23.392], [0.737, 4.624, 23.455], [-3.12, 8.494, 23.476], [-6.99, 12.35, 23.436], [-1.578, 2.312, 23.444], [-5.446, 6.172, 23.478], [-9.309, 10.034, 23.445], [-10.852, 11.566, 24.346], [-0.799, 6.161, 24.377], [-4.645, 10.009, 24.373], [-13.151, 9.238, 24.321], [-3.107, 3.846, 24.357], [-6.974, 7.701, 24.38], [-0.012, 3.04, 25.086], [-3.896, 6.948, 25.134], [-7.738, 10.794, 25.078], [2.305, 5.404, 25.082], [-6.204, 4.622, 25.136], [-10.1, 8.48, 25.085]]}, "structure_relaxed_in_r2scan": {"lattice_angstrom": [[4.639, 4.639, 0.0], [-13.917, 9.278, 0.0], [-1.309, 3.56, 41.608]], "species": ["Ni", "Ni", "Ni", "Ni", "Ni", "Ni", "Ni", "Ni", "Ni", "Ni", "Ni", "Ni", "Si", "Si", "Si", "Si", "Si", "Si", "Si", "Si", "Si", "Si", "Si", "Si", "Ni", "Ni", "Ni", "Ni", "Ni", "Ni", "Ni", "Ni", "Ni", "Ni", "Ni", "Ni", "Te", "Te", "Te", "Te", "Cd", "Te", "Cd", "Cd", "Cd", "Cd", "Te", "Te", "Te", "Te", "Te", "Cd", "Cd", "Cd", "Cd", "Cd", "Te", "Te", "Te", "Te", "Te", "Cd", "Cd", "Cd", "Cd", "Cd", "Te", "Te", "Te", "Te", "Te", "Cd", "Cd", "Cd", "Cd", "Cd", "Te", "Te", "Te", "Te", "Te", "Cd", "Cd", "Cd", "Cd", "Cd", "Te", "Te", "Te", "Te", "Te", "Cd", "Cd", "Cd", "Cd", "Cd", "Te", "Te", "Te", "Te", "Te", "Cd", "Cd", "Cd", "Cd", "Te", "Cd", "Te", "Te", "Te", "Te", "Ni", "Ni", "Ni", "Ni", "Ni", "Ni", "Ni", "Ni", "Ni", "Ni", "Ni", "Ni", "Si", "Si", "Si", "Si", "Si", "Si", "Si", "Si", "Si", "Si", "Si", "Si", "Ni", "Ni", "Ni", "Ni", "Ni", "Ni", "Ni", "Ni", "Ni", "Ni", "Ni", "Ni", "Si", "Si", "Si", "Si", "Si", "Si", "Si", "Si", "Si", "Si", "Si", "Si", "Ni", "Ni", "Ni", "Ni", "Ni", "Ni", "Ni", "Ni", "Ni", "Ni", "Ni", "Ni", "Si", "Si", "Si", "Si", "Si", "Si", "Si", "Si", "Si", "Si", "Si", "Si", "Ni", "Ni", "Ni", "Ni", "Ni", "Ni", "Ni", "Ni", "Ni", "Ni", "Ni", "Ni", "Si", "Si", "Si", "Si", "Si", "Si", "Si", "Si", "Si", "Si", "Si", "Si", "Ni", "Ni", "Ni", "Ni", "Ni", "Ni", "Ni", "Ni", "Ni", "Ni", "Ni", "Ni", "Si", "Si", "Si", "Si", "Si", "Si", "Si", "Si", "Si", "Si", "Si", "Si"], "cartesian_positions_angstrom": [[-8.747, 9.578, -15.688], [-2.613, 8.027, -15.636], [-4.907, 5.725, -15.626], [1.293, 4.162, -15.633], [-1.054, 1.841, -15.6], [-6.471, 11.849, -15.619], [-12.348, 10.807, -15.576], [-8.492, 6.966, -15.579], [-10.02, 13.169, -15.555], [-6.189, 9.292, -15.582], [-2.304, 5.424, -15.49], [-4.616, 3.122, -15.495], [-10.782, 9.26, -14.706], [-6.948, 5.428, -14.658], [-4.679, 7.783, -14.652], [1.525, 6.208, -14.599], [-0.749, 3.889, -14.586], [-8.509, 11.597, -14.606], [2.343, 3.103, -13.899], [-5.384, 10.814, -13.89], [-7.762, 8.545, -13.907], [0.006, 0.816, -13.852], [-1.602, 7.082, -13.807], [-3.904, 4.76, -13.745], [-3.173, 8.545, -13.154], [-5.441, 6.274, -13.147], [-11.849, 10.354, -13.146], [0.836, 4.612, -13.11], [-9.293, 10.012, -13.108], [-8.013, 6.53, -13.082], [-11.516, 7.738, -13.056], [-1.532, 2.276, -13.05], [-5.776, 8.82, -13.02], [-1.768, 5.035, -12.999], [-9.561, 12.67, -13.01], [0.449, 7.287, -13.002], [2.846, 4.792, -11.558], [-7.28, 10.261, -11.567], [-6.847, 5.287, -11.252], [-2.703, 3.662, -11.159], [-4.47, 7.654, -11.066], [-11.489, 9.312, -11.03], [-0.313, 5.759, -10.949], [-9.078, 9.251, -9.45], [0.117, 0.038, -9.319], [-4.801, 4.585, -9.18], [-0.081, 6.644, -8.211], [-4.642, 7.172, -8.236], [-9.23, 6.716, -8.352], [-0.015, 2.607, -8.314], [-9.278, 11.581, -7.9], [-6.732, 11.617, -6.556], [-2.363, 6.95, -6.534], [-7.092, 6.98, -6.58], [2.119, 2.311, -6.532], [-2.208, 2.291, -6.601], [-11.598, 9.278, -4.92], [-2.32, 9.278, -4.92], [-6.959, 9.278, -4.92], [2.32, 4.639, -4.92], [-2.32, 4.639, -4.92], [-4.639, 9.278, -3.28], [0.0, 4.639, -3.28], [-4.639, 4.639, -3.28], [-9.278, 9.278, -3.28], [0.0, 0.0, -3.28], [-9.278, 6.959, -1.64], [0.0, 6.959, -1.64], [-4.639, 6.959, -1.64], [-9.278, 11.598, -1.64], [0.0, 2.32, -1.64], [-2.32, 6.959, 0.0], [2.32, 2.32, 0.0], [-2.32, 2.32, 0.0], [-6.959, 6.959, 0.0], [-6.959, 11.598, 0.0], [-2.32, 9.278, 1.64], [2.32, 4.639, 1.64], [-2.32, 4.639, 1.64], [-6.959, 9.278, 1.64], [-11.598, 9.278, 1.64], [0.0, 4.639, 3.28], [-9.278, 9.278, 3.28], [0.0, 0.0, 3.28], [-4.639, 4.639, 3.28], [-4.639, 9.278, 3.28], [0.0, 6.959, 4.92], [-9.278, 11.598, 4.92], [0.0, 2.32, 4.92], [-4.639, 6.959, 4.92], [-9.278, 6.959, 4.92], [2.311, 2.109, 6.533], [-6.967, 6.906, 6.537], [-6.988, 11.7, 6.606], [-2.3, 2.536, 6.556], [-2.298, 6.818, 6.579], [2.298, 4.63, 7.903], [-11.32, 9.255, 8.321], [-2.569, 4.679, 8.349], [-7.286, 9.184, 8.216], [-6.757, 4.623, 8.238], [-4.705, 9.099, 9.182], [-13.888, 9.385, 9.332], [-0.035, 4.829, 9.443], [-8.188, 8.937, 10.954], [0.002, 2.422, 11.04], [-6.294, 4.777, 11.071], [-4.031, 7.042, 11.255], [-5.641, 11.18, 11.169], [-9.157, 12.102, 11.562], [0.954, 6.616, 11.572], [-6.671, 9.701, 13.007], [3.352, 4.329, 13.017], [-8.918, 7.488, 13.012], [-5.132, 3.478, 13.025], [-7.036, 12.36, 13.056], [-1.574, 2.379, 13.064], [-2.791, 5.879, 13.09], [0.692, 4.597, 13.104], [-9.34, 10.091, 13.117], [-3.041, 8.453, 13.152], [1.041, 2.042, 13.152], [-5.415, 6.083, 13.163], [-4.56, 9.99, 13.752], [-6.874, 7.653, 13.817], [-0.774, 6.128, 13.907], [-13.138, 9.256, 13.855], [-3.139, 3.869, 13.898], [-10.851, 11.593, 13.906], [-6.171, 4.571, 14.658], [2.276, 5.38, 14.61], [-10.07, 8.505, 14.593], [-7.743, 10.779, 14.606], [-0.05, 3.112, 14.712], [-3.891, 6.948, 14.665], [-6.191, 9.275, 15.501], [-8.531, 6.951, 15.5], [-0.022, 7.702, 15.583], [3.854, 3.872, 15.562], [-2.351, 5.402, 15.588], [1.491, 1.541, 15.583], [-2.102, 2.781, 15.625], [-12.114, 8.201, 15.61], [-9.788, 10.547, 15.639], [-3.588, 8.991, 15.629], [-5.928, 6.64, 15.648], [0.261, 5.147, 15.691], [1.8, 3.604, 16.543], [-2.074, 7.453, 16.556], [-5.932, 11.319, 16.496], [-0.557, 1.274, 16.542], [-4.397, 5.116, 16.55], [-8.246, 8.996, 16.491], [-1.312, 4.351, 17.279], [-5.169, 8.236, 17.237], [-9.034, 12.096, 17.262], [1.004, 6.688, 17.311], [-7.505, 5.91, 17.247], [-11.355, 9.761, 17.25], [1.026, 2.028, 18.163], [-2.844, 5.892, 18.186], [-6.7, 9.759, 18.144], [3.351, 4.344, 18.182], [-5.162, 3.574, 18.196], [-9.021, 7.444, 18.139], [0.743, 4.626, 18.268], [-3.123, 8.492, 18.256], [-6.976, 12.346, 18.228], [-1.576, 2.302, 18.266], [-5.444, 6.176, 18.244], [-9.297, 10.031, 18.227], [-10.831, 11.555, 19.112], [-0.796, 6.157, 19.144], [-4.65, 10.026, 19.115], [-13.142, 9.245, 19.116], [-3.105, 3.839, 19.146], [-6.968, 7.707, 19.111], [-0.014, 3.062, 19.875], [-3.888, 6.938, 19.88], [-7.738, 10.792, 19.856], [2.3, 5.39, 19.881], [-6.205, 4.624, 19.882], [-10.054, 8.468, 19.857], [1.519, 1.536, 20.755], [-2.358, 5.406, 20.784], [-6.212, 9.264, 20.768], [3.831, 3.849, 20.76], [-0.039, 7.728, 20.789], [-8.53, 6.942, 20.767], [0.251, 5.115, 20.854], [-3.612, 8.988, 20.852], [-12.106, 8.205, 20.83], [-2.062, 2.8, 20.862], [-5.934, 6.67, 20.845], [-9.789, 10.52, 20.828], [1.781, 3.586, 21.741], [-2.09, 7.458, 21.758], [-5.938, 11.311, 21.733], [-0.53, 1.262, 21.733], [-4.409, 5.142, 21.762], [-8.259, 8.989, 21.737], [-1.319, 4.378, 22.504], [-5.173, 8.226, 22.5], [-9.041, 12.081, 22.468], [0.998, 6.682, 22.498], [-7.49, 5.91, 22.505], [-11.358, 9.774, 22.471], [1.024, 2.027, 23.346], [-2.853, 5.904, 23.39], [-6.703, 9.758, 23.361], [3.345, 4.344, 23.347], [-5.165, 3.582, 23.388], [-9.021, 7.435, 23.37], [0.742, 4.623, 23.453], [-3.118, 8.493, 23.471], [-6.988, 12.354, 23.422], [-1.579, 2.309, 23.433], [-5.441, 6.175, 23.477], [-9.308, 10.032, 23.428], [-10.848, 11.563, 24.334], [-0.8, 6.162, 24.366], [-4.647, 10.013, 24.371], [-13.151, 9.247, 24.303], [-3.104, 3.843, 24.354], [-6.967, 7.706, 24.377], [-0.01, 3.038, 25.072], [-3.882, 6.948, 25.122], [-7.75, 10.799, 25.06], [2.32, 5.398, 25.072], [-6.21, 4.624, 25.123], [-10.083, 8.479, 25.064]]}}, {"contact_face": "(001)", "contact_strains_percent": [-2.0, -3.6], "area_angstrom2": 64.6, "formula": "Cd21Ni48Si41Te24", "electron_barrier_eV": 0.61, "hole_barrier_eV": 0.63, "interface_energy_J_per_m2": 1.3, "rough_electron_barriers_at_the_semiconductors_upper_and_lower_faces_from_the_field_in_its_middle_eV": [0.44, 0.79], "k_mesh": [4, 4, 1], "largest_force_eV_per_angstrom": 0.074, "relaxation_settled": true, "thickest_mixed_layer_angstrom": 0.0, "contact_atoms": 89, "contact_atoms_over_3.6_angstrom_from_the_semiconductors": 64, "structure_from_the_learned_potential": {"lattice_angstrom": [[4.639, 4.639, 0.0], [-9.278, 4.639, 0.0], [3.93, -2.863, 40.056]], "species": ["Ni", "Ni", "Ni", "Ni", "Si", "Si", "Si", "Si", "Si", "Si", "Si", "Si", "Ni", "Ni", "Ni", "Ni", "Ni", "Ni", "Ni", "Ni", "Te", "Te", "Cd", "Te", "Cd", "Cd", "Te", "Te", "Te", "Cd", "Cd", "Cd", "Te", "Te", "Te", "Cd", "Cd", "Cd", "Te", "Te", "Te", "Cd", "Cd", "Cd", "Te", "Te", "Te", "Cd", "Cd", "Cd", "Te", "Te", "Te", "Cd", "Cd", "Cd", "Te", "Te", "Te", "Cd", "Cd", "Te", "Cd", "Te", "Te", "Si", "Ni", "Ni", "Ni", "Ni", "Ni", "Ni", "Ni", "Ni", "Si", "Si", "Si", "Si", "Si", "Si", "Si", "Si", "Ni", "Ni", "Ni", "Ni", "Ni", "Ni", "Ni", "Ni", "Si", "Si", "Si", "Si", "Si", "Si", "Si", "Si", "Ni", "Ni", "Ni", "Ni", "Ni", "Ni", "Ni", "Ni", "Si", "Si", "Si", "Si", "Si", "Si", "Si", "Si", "Ni", "Ni", "Ni", "Ni", "Ni", "Ni", "Ni", "Ni", "Si", "Si", "Si", "Si", "Si", "Si", "Si", "Si", "Ni", "Ni", "Ni", "Ni"], "cartesian_positions_angstrom": [[-4.469, 2.537, -15.32], [1.301, 1.395, -15.316], [3.637, 3.729, -15.281], [-2.194, 4.9, -15.276], [-2.239, 2.66, -14.59], [0.045, 4.948, -14.592], [-3.434, 8.46, -14.567], [-5.772, 6.167, -14.546], [-5.568, 3.636, -13.77], [2.48, 4.873, -13.728], [0.236, 2.473, -13.633], [-3.333, 6.04, -13.56], [-3.408, 3.801, -13.065], [-1.091, 6.104, -13.049], [0.045, 0.254, -12.976], [2.474, 2.7, -12.926], [-5.245, 5.398, -12.483], [0.664, 4.367, -12.496], [-2.686, 7.947, -12.485], [-1.664, 2.042, -12.483], [-1.628, 4.322, -11.29], [-7.393, 5.44, -11.163], [-4.94, 3.088, -10.949], [2.464, 4.854, -10.761], [-4.709, 7.495, -10.817], [0.109, 4.466, -8.829], [-4.636, 2.481, -8.198], [-4.6, 6.449, -8.248], [0.056, 1.883, -8.092], [-2.209, 2.345, -6.524], [-2.419, 7.008, -6.602], [2.443, 2.326, -6.596], [-2.32, 4.639, -4.92], [-6.959, 4.639, -4.92], [2.32, 4.639, -4.92], [0.0, 0.0, -3.28], [0.0, 4.639, -3.28], [-4.639, 4.639, -3.28], [0.0, 2.32, -1.64], [0.0, 6.959, -1.64], [-4.639, 6.959, -1.64], [-2.32, 6.959, 0.0], [2.32, 2.32, 0.0], [-2.32, 2.32, 0.0], [-6.959, 4.639, 1.64], [2.32, 4.639, 1.64], [-2.32, 4.639, 1.64], [0.0, 4.639, 3.28], [-4.639, 4.639, 3.28], [0.0, 0.0, 3.28], [0.0, 6.959, 4.92], [-4.639, 6.959, 4.92], [0.0, 2.32, 4.92], [2.307, 2.181, 6.502], [-2.329, 2.513, 6.57], [-2.329, 6.868, 6.605], [-6.57, 4.567, 8.116], [2.221, 4.673, 7.961], [-2.08, 4.631, 8.503], [-9.127, 4.632, 8.983], [0.418, 4.854, 10.158], [-5.266, 6.872, 10.608], [-3.158, 4.565, 11.142], [-0.266, 1.699, 11.331], [-1.208, 7.354, 11.395], [2.454, 3.637, 12.161], [0.215, 3.844, 12.565], [-3.555, 7.129, 12.572], [-2.396, 1.256, 12.575], [-5.66, 5.023, 12.58], [-1.676, 5.492, 13.175], [-4.018, 3.152, 13.196], [1.603, 1.854, 13.242], [4.237, 4.484, 13.253], [-1.804, 3.275, 13.693], [-7.509, 4.332, 13.808], [-5.382, 6.84, 13.849], [0.477, 5.618, 13.89], [-2.862, 6.604, 14.705], [-5.14, 4.336, 14.717], [0.603, 3.141, 14.756], [-1.684, 0.86, 14.757], [-2.925, 4.388, 15.394], [-0.625, 6.731, 15.474], [0.562, 0.904, 15.468], [2.849, 3.258, 15.511], [-6.981, 3.807, 16.042], [-1.205, 2.668, 16.059], [-4.683, 6.155, 16.068], [1.124, 4.975, 16.081], [-4.576, 8.38, 16.768], [-3.428, 2.581, 16.751], [-6.911, 6.04, 16.767], [-1.119, 4.893, 16.751], [-1.228, 7.33, 17.661], [-0.065, 1.53, 17.637], [-3.54, 5.005, 17.624], [2.251, 3.851, 17.69], [-3.464, 7.233, 18.349], [-2.297, 1.449, 18.346], [-5.768, 4.924, 18.347], [0.013, 3.76, 18.345], [4.09, 4.353, 18.978], [-4.03, 3.191, 18.965], [1.752, 2.014, 18.979], [-1.728, 5.497, 18.967], [-7.595, 4.423, 19.658], [-1.804, 3.267, 19.665], [-5.291, 6.75, 19.662], [0.51, 5.592, 19.649], [-2.859, 6.635, 20.553], [-1.691, 0.834, 20.557], [-5.165, 4.31, 20.554], [0.619, 3.16, 20.553], [-0.626, 6.709, 21.238], [0.549, 0.927, 21.239], [-2.931, 4.408, 21.242], [2.849, 3.234, 21.244], [-6.992, 3.822, 21.861], [-1.202, 2.658, 21.87], [-4.682, 6.135, 21.869], [1.122, 4.983, 21.863], [-4.594, 8.373, 22.538], [-3.437, 2.576, 22.545], [-6.916, 6.056, 22.58], [-1.106, 4.886, 22.573], [-1.233, 7.324, 23.447], [-0.064, 1.531, 23.455], [-3.542, 5.006, 23.458], [2.235, 3.851, 23.464], [-3.461, 7.235, 24.119], [-2.297, 1.454, 24.135], [-5.774, 4.911, 24.139], [-0.0, 3.758, 24.176]]}, "structure_relaxed_in_r2scan": {"lattice_angstrom": [[4.639, 4.639, 0.0], [-9.278, 4.639, 0.0], [3.922, -2.845, 39.986]], "species": ["Ni", "Ni", "Ni", "Ni", "Si", "Si", "Si", "Si", "Si", "Si", "Si", "Si", "Ni", "Ni", "Ni", "Ni", "Ni", "Ni", "Ni", "Ni", "Te", "Te", "Cd", "Te", "Cd", "Cd", "Te", "Te", "Te", "Cd", "Cd", "Cd", "Te", "Te", "Te", "Cd", "Cd", "Cd", "Te", "Te", "Te", "Cd", "Cd", "Cd", "Te", "Te", "Te", "Cd", "Cd", "Cd", "Te", "Te", "Te", "Cd", "Cd", "Cd", "Te", "Te", "Te", "Cd", "Cd", "Te", "Cd", "Te", "Te", "Si", "Ni", "Ni", "Ni", "Ni", "Ni", "Ni", "Ni", "Ni", "Si", "Si", "Si", "Si", "Si", "Si", "Si", "Si", "Ni", "Ni", "Ni", "Ni", "Ni", "Ni", "Ni", "Ni", "Si", "Si", "Si", "Si", "Si", "Si", "Si", "Si", "Ni", "Ni", "Ni", "Ni", "Ni", "Ni", "Ni", "Ni", "Si", "Si", "Si", "Si", "Si", "Si", "Si", "Si", "Ni", "Ni", "Ni", "Ni", "Ni", "Ni", "Ni", "Ni", "Si", "Si", "Si", "Si", "Si", "Si", "Si", "Si", "Ni", "Ni", "Ni", "Ni"], "cartesian_positions_angstrom": [[-4.466, 2.537, -15.293], [1.306, 1.392, -15.314], [3.648, 3.728, -15.246], [-2.171, 4.887, -15.272], [-2.225, 2.651, -14.593], [0.066, 4.942, -14.596], [-3.399, 8.444, -14.594], [-5.748, 6.143, -14.584], [-5.59, 3.671, -13.758], [2.471, 4.891, -13.706], [0.259, 2.465, -13.639], [-3.279, 5.996, -13.566], [-3.429, 3.76, -13.096], [-1.038, 6.134, -13.084], [0.046, 0.237, -13.03], [2.508, 2.708, -12.984], [-5.201, 5.46, -12.501], [0.66, 4.334, -12.484], [-2.729, 7.919, -12.5], [-1.617, 2.056, -12.482], [-1.633, 4.336, -11.328], [-7.42, 5.497, -11.254], [-4.905, 3.02, -10.987], [2.48, 4.867, -10.771], [-4.671, 7.452, -10.814], [0.148, 4.451, -8.826], [-4.63, 2.473, -8.221], [-4.633, 6.444, -8.216], [0.04, 1.868, -8.099], [-2.198, 2.344, -6.517], [-2.427, 7.007, -6.611], [2.408, 2.332, -6.589], [-2.32, 4.639, -4.92], [-6.959, 4.639, -4.92], [2.32, 4.639, -4.92], [0.0, 0.0, -3.28], [0.0, 4.639, -3.28], [-4.639, 4.639, -3.28], [0.0, 2.32, -1.64], [0.0, 6.959, -1.64], [-4.639, 6.959, -1.64], [-2.32, 6.959, 0.0], [2.32, 2.32, 0.0], [-2.32, 2.32, 0.0], [-6.959, 4.639, 1.64], [2.32, 4.639, 1.64], [-2.32, 4.639, 1.64], [0.0, 4.639, 3.28], [-4.639, 4.639, 3.28], [0.0, 0.0, 3.28], [0.0, 6.959, 4.92], [-4.639, 6.959, 4.92], [0.0, 2.32, 4.92], [2.307, 2.167, 6.495], [-2.331, 2.494, 6.579], [-2.337, 6.865, 6.601], [-6.594, 4.554, 8.11], [2.2, 4.651, 7.974], [-2.128, 4.629, 8.504], [-9.145, 4.606, 8.973], [0.376, 4.835, 10.171], [-5.284, 6.854, 10.658], [-3.105, 4.518, 11.214], [-0.291, 1.733, 11.311], [-1.227, 7.357, 11.446], [2.464, 3.647, 12.198], [0.22, 3.835, 12.597], [-3.556, 7.174, 12.599], [-2.373, 1.268, 12.609], [-5.69, 5.03, 12.6], [-1.662, 5.507, 13.222], [-4.031, 3.142, 13.236], [1.597, 1.86, 13.263], [4.226, 4.493, 13.308], [-1.808, 3.29, 13.67], [-7.521, 4.352, 13.844], [-5.381, 6.847, 13.864], [0.497, 5.608, 13.903], [-2.858, 6.623, 14.731], [-5.142, 4.343, 14.735], [0.619, 3.138, 14.784], [-1.684, 0.871, 14.792], [-2.914, 4.398, 15.399], [-0.611, 6.73, 15.477], [0.561, 0.914, 15.492], [2.868, 3.265, 15.53], [-6.968, 3.812, 16.079], [-1.192, 2.672, 16.084], [-4.674, 6.148, 16.099], [1.13, 4.966, 16.122], [-4.578, 8.392, 16.763], [-3.422, 2.595, 16.732], [-6.913, 6.064, 16.755], [-1.123, 4.908, 16.739], [-1.201, 7.32, 17.662], [-0.054, 1.526, 17.652], [-3.529, 5.003, 17.641], [2.272, 3.844, 17.714], [-3.452, 7.247, 18.324], [-2.298, 1.458, 18.324], [-5.772, 4.928, 18.323], [0.02, 3.771, 18.319], [4.093, 4.365, 19.003], [-4.032, 3.201, 18.976], [1.75, 2.021, 18.996], [-1.723, 5.51, 18.978], [-7.584, 4.42, 19.629], [-1.791, 3.268, 19.627], [-5.275, 6.745, 19.623], [0.522, 5.588, 19.617], [-2.863, 6.652, 20.546], [-1.698, 0.856, 20.555], [-5.166, 4.327, 20.553], [0.618, 3.174, 20.546], [-0.622, 6.708, 21.183], [0.552, 0.927, 21.19], [-2.921, 4.415, 21.191], [2.863, 3.24, 21.185], [-6.988, 3.826, 21.846], [-1.191, 2.67, 21.85], [-4.673, 6.143, 21.854], [1.127, 4.982, 21.846], [-4.604, 8.396, 22.492], [-3.447, 2.596, 22.478], [-6.925, 6.078, 22.516], [-1.116, 4.911, 22.529], [-1.22, 7.325, 23.413], [-0.053, 1.531, 23.431], [-3.528, 5.008, 23.429], [2.253, 3.853, 23.436], [-3.458, 7.252, 24.034], [-2.299, 1.473, 24.033], [-5.774, 4.931, 24.051], [0.011, 3.774, 24.087]]}}], "notes_on_the_results": {"notes": ["in cells 1, 2 and 3 the two interfaces together are rich in the semiconductor's anions, as the search could choose among a face's endings and add atoms; a real contact with fewer to draw on could have another barrier", "the search could add or remove atoms at the chemical potentials given, as if from a reservoir, and the interface energy includes what that gained; had the two crystals been their only source, with pure elements left over, the same cells would give 2.01 J/m², or less if those elements reacted in turn", "the calculated gap is 0.2 to 0.4 eV narrower than the measured one"]}, "run_times": ["structure search with the learned potential PET-MAD, 3 runs (134 to 231 atoms): 875 to 1,228 s each on 16 vCPUs (AMD EPYC, Intel Xeon).", "r²SCAN relaxation in our DFT code, 2 runs (134 to 185 atoms): 171 to 349 s each on 16 vCPUs (AMD EPYC, Intel Xeon).", "r²SCAN single point in our DFT code (185 atoms): 2,535 s on 60 vCPUs (Intel Xeon).", "r²SCAN relaxation in our DFT code (231 atoms): 515 s on 60 vCPUs (Intel Xeon).", "r²SCAN single point in our DFT code (231 atoms): 445 s on 60 vCPUs (Intel Xeon).", "r²SCAN single point in our DFT code (134 atoms): 419 s on 16 vCPUs (AMD EPYC)."]}